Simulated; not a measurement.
{"material": "Rb2Au3", "space_group": "Immm (71)", "method": "Plane-wave PAW DFT in our DFT code, on a perfect, fully ordered crystal, which may really be disordered, or stable only at another pressure or temperature. The main method, r²SCAN, relaxed it at 0 K within its space group, and searched its primitive cell for a lower electronic or magnetic state. Its Fermi surface is in r²SCAN, PBEsol, LAK (the meta-GGA of Lebeda, Aschebrock and Kümmel), HSE06 and r²SCAN with spin–orbit coupling, all from that structure and any moments, with no further search. Spin–orbit coupling is left out unless it's named. The interpolated bands were cut into sheets at a row of energies, for a thermal mean at 295 K, and Chambers's formula was summed over the electrons' semiclassical orbits on them, without magnetic breakdown. Except in any section on phonons, the scattering isn't calculated. Every state is assumed to have either the same mean free path λ or the same relaxation time, whose size then cancels from the weak-field Hall coefficient.", "definitions": "The Hall tensor R is that of E = (R B) × J, and is negative for electrons. Its mean is a third of its trace. The Hall density is 1/|eR|, from that mean, and counts the carriers only for a single round pocket. ρλ is the resistivity times an equal path, and its mean is that of the mean conductivity. The Hall mobility is the size of the mean R over the mean resistivity, so in an anisotropic metal it mixes directions. It's left out where the anisotropy is extreme, or puts it above the mobility for every choice of axes. The ballistic conductance is per area of the named plane. x lies along a, y in the plane of a and b, and z at right angles to both.", "tests": "Our tests, as shares of a Hall tensor's largest component (or of 0.5e-10 m³/C, if that is more), for assumed scattering: in the main method, finer meshes and sheets moved about 4,000 metals' tensors at 0 K by a median 0.3%, about one in 100 by over 10%, and the worst by 56%. Our own sum over the triangles stands in for the orbits where the usual sheets failed, where ρλ differs over tenfold between directions, or where the tensors at 0 and 295 K lie very far apart. In PBEsol, VASP with BoltzTraP2 repeated 131 cells of up to 8 atoms within a median 2.5% for equal paths and 5% for equal times, though a tenth were over about 20% off, and the worst 73%. The finer settings moved the mean transverse magnetoresistance at 100 T nm by a median 0.3% of itself and up to 20%, where it's over 0.001%. HSE06's k-mesh is twice as coarse as the others', and neither it nor the phonons' meshes were tested.", "lab_check": "Our Hall coefficients missed their lab check, which was fixed beforehand for equal paths. In 15 nonmagnetic compounds at room temperature, two of them silicides and none an aluminide, the main method's differed from the measured ones by a median 59%, with one sign wrong, and 5 of 14 elements' signs were wrong too. For equal times the compounds' differed by 57%, with no sign wrong. With the phonons' own scattering they differed by 39%, with no sign wrong, in the 14 that gave a value. Most of the measurements are of films or were read off figures, and three doubtful ones were left out. Other studies of three of our worst misses, which we looked for only afterwards, differ from those used by up to tenfold and lie nearer to ours, so these figures may overstate our errors up to twofold.", "series": ["The Au–Rb system: Hall coefficients"], "doubts": ["Some of these results are doubtful; see the notes after them."], "with_the_phonons'_scattering": "Its phonons weren't calculated, so its stability is unchecked too.", "Hall_coefficient_at_295_K_for_assumed_scattering_1e-10_m3_C": {"r²SCAN": {"equal_mean_free_paths": {"field along a": -6.62, "field along b": -7.14, "field along c": 1.2, "mean": -4.19}, "equal_relaxation_times": {"field along a": -4.49, "field along b": -5.15, "field along c": 0.379, "mean": -3.09}}, "PBEsol": {"equal_mean_free_paths": {"field along a": -6.11, "field along b": -6.97, "field along c": 1.36, "mean": -3.9}, "equal_relaxation_times": {"field along a": -4.43, "field along b": -5.5, "field along c": 0.83, "mean": -3.04}}, "LAK": {"equal_mean_free_paths": {"field along a": -6.81, "field along b": -7.17, "field along c": 1.01, "mean": -4.33}, "equal_relaxation_times": {"field along a": -4.52, "field along b": -5.07, "field along c": 0.098, "mean": -3.16}}, "HSE06": {"equal_mean_free_paths": {"field along a": -6.32, "field along b": -7.16, "field along c": 1.2, "mean": -4.09}, "equal_relaxation_times": {"field along a": -4.33, "field along b": -4.98, "field along c": 0.881, "mean": -2.81}}, "r²SCAN with spin–orbit coupling": {"equal_mean_free_paths": {"field along a": -6.37, "field along b": -5.92, "field along c": 1.57, "mean": -3.58}, "equal_relaxation_times": {"field along a": -4.32, "field along b": -4.36, "field along c": 0.706, "mean": -2.66}}}, "its_mean_for_equal_paths": {"sign": "All 5 methods with a value have it negative, though they share that assumption.", "range_across_methods_1e-10_m3_C": 0.75, "as_percent_of_their_mean_size": 19.0}, "from_that_mean": {"r²SCAN": {"sign": "as of electrons", "Hall_density_1e22_per_cm3": 1.49, "Hall_density_per_atom": 0.434, "Hall_mobility_for_each_nm_of_path_cm2_V_s": 1.37}, "PBEsol": {"sign": "as of electrons", "Hall_density_1e22_per_cm3": 1.6, "Hall_density_per_atom": 0.466, "Hall_mobility_for_each_nm_of_path_cm2_V_s": 1.31}, "LAK": {"sign": "as of electrons", "Hall_density_1e22_per_cm3": 1.44, "Hall_density_per_atom": 0.42, "Hall_mobility_for_each_nm_of_path_cm2_V_s": 1.4}, "HSE06": {"sign": "as of electrons", "Hall_density_1e22_per_cm3": 1.53, "Hall_density_per_atom": 0.445, "Hall_mobility_for_each_nm_of_path_cm2_V_s": 1.35}, "r²SCAN with spin–orbit coupling": {"sign": "as of electrons", "Hall_density_1e22_per_cm3": 1.75, "Hall_density_per_atom": 0.509, "Hall_mobility_for_each_nm_of_path_cm2_V_s": 1.16}}, "by_band_in_r²SCAN_for_equal_paths": {"about": "The bands near the Fermi level, upwards in energy, but for those with next to no part. Two that a screw axis sticks together on a face of the zone count as one.", "bands": [{"percent_of_the_conductivity": 3.7, "part_of_the_mean_Hall_coefficient_1e-10_m3_C": 1.65}, {"percent_of_the_conductivity": 93.2, "part_of_the_mean_Hall_coefficient_1e-10_m3_C": -2.3}, {"percent_of_the_conductivity": 3.1, "part_of_the_mean_Hall_coefficient_1e-10_m3_C": -3.53}]}, "magnetoresistance": {"about": "The rise of the resistivity in a field, in % and to no finer than 0.001, for equal paths. It depends only on the field times the path. A mean is over fields and currents along x, y and z. These values have no lab check.", "transverse_mean": {"r²SCAN": {"100 T nm": 1.0, "1000 T nm": 24.0}, "PBEsol": {"100 T nm": 1.0, "1000 T nm": 25.0}, "LAK": {"100 T nm": 1.0, "1000 T nm": 23.0}, "HSE06": {"100 T nm": 1.0, "1000 T nm": 24.0}, "r²SCAN with spin–orbit coupling": {"100 T nm": 0.9, "1000 T nm": 22.0}}, "longitudinal_mean": {"r²SCAN": {"100 T nm": 0.47, "1000 T nm": 8.7}, "PBEsol": {"100 T nm": 0.45, "1000 T nm": 9.2}, "LAK": {"100 T nm": 0.47, "1000 T nm": 8.5}, "HSE06": {"100 T nm": 0.45, "1000 T nm": 9.1}, "r²SCAN with spin–orbit coupling": {"100 T nm": 0.39, "1000 T nm": 8.2}}, "in_r²SCAN_at_100_T_nm": {"field along x": {"current along x": 0.44, "current along y": 0.43, "current along z": 0.57}, "field along y": {"current along x": 0.75, "current along y": 0.38, "current along z": 0.66}, "field along z": {"current along x": 2.2, "current along y": 1.6, "current along z": 0.6}}}, "Fermi_surface": {"r²SCAN": {"rho_lambda_1e-16_ohm_m2": {"along a": 23.7, "along b": 23.1, "along c": 77.3, "mean": 30.5}, "mean_speed_1e5_m_s": 10.1, "ballistic_conductance_1e15_S_m2": {"(001)": 0.101, "(100)": 0.256, "(010)": 0.266, "(110)": 0.306, "(101)": 0.247, "(011)": 0.25, "(111)": 0.294}}, "PBEsol": {"rho_lambda_1e-16_ohm_m2": {"along a": 23.3, "along b": 22.7, "along c": 72.4, "mean": 29.7}, "mean_speed_1e5_m_s": 9.53, "ballistic_conductance_1e15_S_m2": {"(001)": 0.109, "(100)": 0.265, "(010)": 0.274, "(110)": 0.312, "(101)": 0.255, "(011)": 0.258, "(111)": 0.299}}, "LAK": {"rho_lambda_1e-16_ohm_m2": {"along a": 24.1, "along b": 23.6, "along c": 74.0, "mean": 30.8}, "mean_speed_1e5_m_s": 10.2, "ballistic_conductance_1e15_S_m2": {"(001)": 0.104, "(100)": 0.251, "(010)": 0.259, "(110)": 0.301, "(101)": 0.243, "(011)": 0.245, "(111)": 0.29}}, "HSE06": {"rho_lambda_1e-16_ohm_m2": {"along a": 23.7, "along b": 23.1, "along c": 74.1, "mean": 30.3}, "mean_speed_1e5_m_s": 11.0, "ballistic_conductance_1e15_S_m2": {"(001)": 0.106, "(100)": 0.257, "(010)": 0.267, "(110)": 0.306, "(101)": 0.249, "(011)": 0.252, "(111)": 0.294}}, "r²SCAN with spin–orbit coupling": {"rho_lambda_1e-16_ohm_m2": {"along a": 24.1, "along b": 23.1, "along c": 81.3, "mean": 30.9}, "mean_speed_1e5_m_s": 9.72, "ballistic_conductance_1e15_S_m2": {"(001)": 0.0968, "(100)": 0.252, "(010)": 0.266, "(110)": 0.303, "(101)": 0.242, "(011)": 0.249, "(111)": 0.291}}}, "at_0_K": {"Hall_coefficient_1e-10_m3_C": {"r²SCAN": {"equal_mean_free_paths": {"field along a": -6.67, "field along b": -7.25, "field along c": 1.23, "mean": -4.23}, "equal_relaxation_times": {"field along a": -4.5, "field along b": -5.18, "field along c": 0.441, "mean": -3.08}}}, "largest_change_of_a_component_with_finer_meshes_and_sheets_in_r²SCAN": {"equal_mean_free_paths": {"1e-10_m3_C": 0.002, "percent_of_the_largest_component": 0.0}, "equal_relaxation_times": {"1e-10_m3_C": 0.004, "percent_of_the_largest_component": 0.1}}}, "copper_calculated_likewise": {"Hall_coefficient_at_295_K_1e-10_m3_C": {"with_the_phonons'_scattering": {"r²SCAN": -0.399, "PBEsol": -0.389, "RPBE": -0.477}, "equal_mean_free_paths": {"r²SCAN": -0.357, "PBEsol": -0.358, "LAK": -0.35, "HSE06": -0.375}, "equal_relaxation_times": {"r²SCAN": -0.452, "PBEsol": -0.453, "LAK": -0.444, "HSE06": -0.472}}, "transverse_magnetoresistance_at_100_T_nm_percent": {"r²SCAN": 0.027, "PBEsol": 0.027, "LAK": 0.027, "HSE06": 0.028}}, "structure_in_r²SCAN": {"conventional_cell": {"lengths_A": [4.9951, 5.5096, 10.5892], "angles_deg": [90.0, 90.0, 90.0]}, "primitive_vectors_A": [[-2.4976, 2.7548, 5.2946], [2.4976, -2.7548, 5.2946], [2.4976, 2.7548, -5.2946]], "fractional_sites": [["Rb", 0.3036, 0.3036, 0.0], ["Rb", 0.6964, 0.6964, 0.0], ["Au", 0.0, 0.5, 0.5], ["Au", 0.2523, 0.0, 0.2523], ["Au", 0.7477, 0.0, 0.7477]]}, "notes_on_the_results": {"doubts": ["In r²SCAN its ρλ differs 3.3-fold between directions, so a polycrystal's Hall coefficient can lie far from this mean."]}, "run_times": ["r²SCAN relaxation of the crystal, with a search for lower electronic states, in our DFT code (5 atoms): 399 s on 32 vCPUs (Intel Xeon).", "r²SCAN Fermi sheets at 295 K, with their orbits in a magnetic field, in our DFT code (5 atoms): 110 s on 16 vCPUs (AMD EPYC).", "r²SCAN Fermi sheets at 0 K, with their orbits in a magnetic field, in our DFT code, 2 runs (5 atoms): 45 to 142 s each on 16 vCPUs (Intel Xeon).", "PBEsol Fermi sheets at 295 K, with their orbits in a magnetic field, in our DFT code (5 atoms): 271 s on 16 vCPUs (Intel Xeon).", "LAK Fermi sheets at 295 K, with their orbits in a magnetic field, in our DFT code (5 atoms): 148 s on 16 vCPUs (Intel Xeon).", "HSE06 Fermi sheets at 295 K, with their orbits in a magnetic field, in our DFT code (5 atoms): 202 s on 16 vCPUs (Intel Xeon).", "r²SCAN with spin–orbit coupling Fermi sheets at 295 K, with their orbits in a magnetic field, in our DFT code (5 atoms): 141 s on 16 vCPUs (Intel Xeon)."]}